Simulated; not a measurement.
{"material": "amorphous Al₅₄Ca₄₆ oxide", "family": "silicate glasses and oxynitrides", "design": {"base": "Al", "second": "Ca", "second_percent": 46, "third": null, "third_percent": 0, "fourth": null, "fourth_percent": 0, "nitrogen": 0}, "nominal_atomic_percent": {"Al": 23.79, "Ca": 20.26, "O": 55.95}, "method": "One cell of this glass, which learned potentials quenched from the melt and DFT then relaxed. One cell's values scatter about the glass's. Springs kept the hot anions from pairing. So fast a quench leaves more disorder than a real glass has, and the composition may really crystallise or unmix. VASP then calculated the cells in r²SCAN+rVV10 at one k-point, without spin. A cell counts as relaxed if no force is over 0.15 eV/Å. A learned potential proposes how the ions follow a strain or a field, and directions in which it slides are pinned. That can leave one cell's modulus a fifth too high. The moduli are Voigt's averages, an upper bound. Neighbours are counted within 1.32 times the cation's usual distance to its three nearest anions, and their means are over the cations. The mean bond length averages each kind of bond's median. The formation energy is from the elements' crystals and molecules, whose runs had their own cutoff and k-meshes, with no correction. The electrons' responses are plain r²SCAN's. The spectrum is of independent electrons on a finer mesh, with the empty bands raised by HSE06's shift. Tauc's line is fitted where α is 30,000 to 200,000 per cm, and no gap is given where it ends well below the cells' lowest transitions. The index is at 633 nm, from ε∞ in a finite field, with that spectrum's dispersion.", "check_against_measurements": {"summary": "Against measurements on dense films and bulk glasses of oxides and oxynitrides, this method's mean error, and its root-mean-square error in a change, were: density 1% low and 5% (45 cases); Young's modulus 18% low and 21% (29 cases); index 1% high and 3% (34 cases); dielectric constant κ 3% low and 37% (76 cases); Tauc gap 13% low and 23% (31 cases, and 1 with no value). Over amorphous materials of all sorts, they were 1% high and 2% for 50 bond lengths, and 1% high and 13% for 53 coordination numbers. No formation energy or thermal conductivity was compared.", "properties": {"density": {"bar": "met", "least_change_taken_as_resolved": "12%"}, "Young's modulus": {"bar": "missed, with an error in a change of 21% (23% among films), against a bar of 11% and 64% for predicting no change", "least_change_taken_as_resolved": "26%"}, "refractive index": {"bar": "missed, with an error in a change of 4.1% among films, against a bar of 3.5% and 19% for predicting no change", "least_change_taken_as_resolved": "7%"}, "dielectric constant κ": {"bar": "missed, with an error in a change of 37% (45% among films), against a bar of 15% and 90% for predicting no change", "least_change_taken_as_resolved": "57%"}, "Tauc gap": {"bar": "missed, with an error in a change of 23%, against a bar of 9% and 39% for predicting no change", "least_change_taken_as_resolved": "26%"}, "mean bond length": {"bar": "missed, with an error in a change of 2.7% among films, against a bar of 2% and 22% for predicting no change", "least_change_taken_as_resolved": "4%"}, "mean coordination number": {"bar": "missed, with an error in a change of 13% (15% among films), against a bar of 10% and 69% for predicting no change", "least_change_taken_as_resolved": "17%"}}}, "atoms_in_the_cell": {"Al": 24, "Ca": 20, "O": 56}, "density_g_per_cm3": 2.937, "youngs_modulus_gpa": 89.996, "mean_coordination": 4.955, "mean_bond_length_angstrom": 2.107, "formation_energy_ev_per_atom": -3.278, "static_dielectric_constant": 9.817, "refractive_index": 1.703, "tauc_gap_ev": 5.313, "bulk_modulus_gpa": 70.392, "shear_modulus_gpa": 34.966, "electronic_dielectric_constant": 2.844, "hse06_gap_between_levels_at_gamma_ev": 5.13, "failures": [], "structure_from_the_learned_potential": {"cubic_cell_side_angstrom": 11.015, "positions_angstrom": {"Al": [[6.177, 7.952, 0.866], [6.565, 4.135, 6.77], [1.223, 6.525, 9.962], [10.137, 7.036, 4.964], [8.29, 9.112, 3.094], [2.255, 2.874, 5.962], [8.502, 3.363, 9.098], [8.832, 0.263, 9.051], [6.845, 5.815, 9.951], [1.142, 8.782, 8.209], [9.454, 4.339, 3.421], [3.1, 1.169, 10.478], [7.406, 10.088, 0.446], [4.358, 2.788, 1.869], [6.526, 5.1, 2.038], [3.75, 0.807, 4.636], [9.434, 1.33, 2.611], [5.54, 9.136, 5.017], [4.252, 7.21, 3.167], [0.322, 0.609, 7.13], [4.508, 1.941, 7.77], [6.685, 10.761, 7.176], [1.984, 9.233, 10.948], [0.795, 0.999, 4.29]], "Ca": [[10.948, 0.244, 0.361], [9.218, 9.861, 5.84], [4.482, 9.306, 8.892], [9.745, 8.215, 10.133], [9.643, 4.802, 0.477], [6.718, 1.245, 3.866], [6.958, 2.138, 0.273], [4.493, 10.584, 1.717], [2.234, 8.807, 5.49], [7.065, 7.572, 7.63], [9.766, 5.739, 7.768], [4.728, 4.06, 4.558], [3.903, 5.543, 7.824], [3.499, 5.794, 0.567], [1.153, 3.042, 9.193], [8.821, 2.339, 5.934], [1.616, 5.169, 4.03], [7.397, 6.39, 4.603], [1.21, 2.864, 1.93], [0.619, 7.58, 2.262]], "O": [[10.363, 0.878, 8.537], [9.646, 5.302, 4.895], [6.186, 9.125, 10.569], [8.178, 5.191, 2.525], [3.23, 1.916, 8.932], [7.53, 0.496, 5.86], [5.495, 6.486, 9.088], [7.06, 8.668, 4.274], [9.603, 8.067, 3.615], [5.024, 10.667, 4.352], [3.29, 10.402, 10.638], [1.139, 9.509, 1.402], [2.211, 10.992, 4.557], [8.112, 10.054, 8.002], [10.107, 4.021, 9.378], [2.511, 7.603, 10.601], [9.225, 1.984, 1.011], [0.138, 0.983, 2.685], [2.854, 4.513, 5.896], [2.195, 5.1, 9.657], [8.282, 6.673, 9.368], [2.709, 6.627, 2.645], [0.725, 9.568, 9.741], [6.17, 5.792, 6.349], [7.907, 1.727, 9.221], [10.902, 4.587, 2.466], [4.836, 8.283, 1.89], [5.495, 5.888, 3.252], [10.551, 0.766, 5.522], [2.773, 8.465, 7.685], [7.487, 4.209, 10.311], [9.012, 2.645, 3.722], [5.971, 3.478, 1.891], [0.516, 9.852, 6.948], [4.237, 8.019, 4.698], [0.341, 7.207, 8.551], [10.972, 6.622, 0.195], [6.663, 3.253, 5.245], [1.533, 1.747, 0.013], [6.265, 6.2, 0.635], [8.886, 10.389, 10.597], [8.179, 3.98, 7.478], [1.182, 2.157, 7.102], [4.329, 1.893, 3.375], [3.763, 1.856, 6.073], [4.369, 1.67, 0.561], [9.073, 7.489, 6.305], [1.512, 2.644, 4.372], [3.146, 3.998, 1.956], [0.832, 7.16, 4.811], [6.602, 0.233, 1.431], [5.415, 0.49, 8.077], [5.239, 3.538, 7.744], [7.761, 8.615, 1.469], [8.673, 10.826, 3.194], [5.826, 9.243, 6.751]]}}, "structure_relaxed_by_dft": {"cubic_cell_side_angstrom": 10.986, "positions_angstrom": {"Al": [[6.159, 7.934, 0.844], [6.53, 4.142, 6.764], [1.211, 6.5, 9.931], [10.11, 6.996, 4.958], [8.265, 9.07, 3.08], [2.253, 2.884, 5.941], [8.474, 3.346, 9.085], [8.823, 0.26, 9.03], [6.817, 5.792, 9.932], [1.14, 8.756, 8.18], [9.429, 4.316, 3.417], [3.1, 1.158, 10.441], [7.394, 10.062, 0.442], [4.349, 2.779, 1.856], [6.509, 5.089, 2.039], [3.739, 0.796, 4.628], [9.404, 1.315, 2.599], [5.526, 9.105, 5.013], [4.243, 7.203, 3.147], [0.32, 0.619, 7.107], [4.492, 1.939, 7.747], [6.676, 10.74, 7.162], [1.987, 9.202, 10.925], [0.791, 0.999, 4.274]], "Ca": [[10.925, 0.243, 0.367], [9.192, 9.836, 5.804], [4.478, 9.277, 8.868], [9.714, 8.194, 10.098], [9.601, 4.81, 0.484], [6.704, 1.258, 3.85], [6.932, 2.127, 0.28], [4.477, 10.572, 1.732], [2.22, 8.77, 5.468], [7.061, 7.564, 7.63], [9.741, 5.712, 7.742], [4.709, 4.048, 4.523], [3.881, 5.596, 7.774], [3.488, 5.764, 0.544], [1.134, 3.023, 9.175], [8.795, 2.358, 5.921], [1.625, 5.157, 3.998], [7.378, 6.354, 4.611], [1.213, 2.861, 1.922], [0.613, 7.554, 2.259]], "O": [[10.354, 0.885, 8.529], [9.617, 5.257, 4.906], [6.189, 9.102, 10.515], [8.161, 5.177, 2.523], [3.194, 1.889, 8.885], [7.515, 0.512, 5.844], [5.467, 6.483, 9.086], [7.038, 8.629, 4.262], [9.572, 8.016, 3.602], [5.022, 10.639, 4.357], [3.292, 10.369, 10.617], [1.136, 9.486, 1.405], [2.201, 10.956, 4.553], [8.109, 10.022, 7.976], [10.074, 4.011, 9.366], [2.504, 7.573, 10.568], [9.19, 1.981, 1.003], [0.142, 0.984, 2.668], [2.856, 4.519, 5.875], [2.179, 5.073, 9.628], [8.263, 6.639, 9.357], [2.704, 6.619, 2.616], [0.731, 9.539, 9.713], [6.144, 5.805, 6.357], [7.877, 1.709, 9.197], [10.875, 4.579, 2.462], [4.829, 8.282, 1.879], [5.482, 5.882, 3.248], [10.515, 0.771, 5.501], [2.774, 8.422, 7.661], [7.449, 4.186, 10.29], [8.978, 2.626, 3.71], [5.962, 3.462, 1.913], [0.522, 9.831, 6.921], [4.218, 7.997, 4.686], [0.332, 7.185, 8.523], [10.937, 6.611, 0.195], [6.645, 3.281, 5.226], [1.544, 1.734, 0.028], [6.25, 6.179, 0.64], [8.88, 10.354, 10.571], [8.144, 3.976, 7.471], [1.15, 2.186, 7.062], [4.309, 1.861, 3.346], [3.755, 1.86, 6.052], [4.377, 1.675, 0.536], [9.046, 7.465, 6.292], [1.521, 2.639, 4.348], [3.145, 3.995, 1.97], [0.832, 7.124, 4.797], [6.587, 0.226, 1.439], [5.4, 0.49, 8.061], [5.205, 3.544, 7.733], [7.747, 8.581, 1.453], [8.664, 10.778, 3.186], [5.823, 9.218, 6.741]]}}, "run_times": ["melt and quench on the learned potential PET-MAD-S 1.6 (with VASP's single points, to correct its pressure), 6 runs (100 to 102 atoms): 4,306 to 7,205 s each on 4 vCPUs (AMD EPYC, Intel Xeon).", "r²SCAN+rVV10 relaxation in VASP, 6 runs (100 to 102 atoms): 306 to 1,449 s each on 16 vCPUs (AMD EPYC).", "r²SCAN response to a field in VASP, 4 runs (100 to 102 atoms): 1,225 to 3,439 s each on 16 vCPUs (AMD EPYC).", "r²SCAN+rVV10 force constants in VASP, 4 runs (100 to 102 atoms): 481 to 810 s each on 16 vCPUs (AMD EPYC, Intel Xeon).", "r²SCAN+rVV10 elastic constants in VASP, 6 runs (100 to 102 atoms): 842 to 1,749 s each on 16 vCPUs (AMD EPYC, Intel Xeon).", "HSE06 levels in VASP, 4 runs (100 to 102 atoms): 135 to 569 s each on 16 vCPUs (AMD EPYC, Intel Xeon).", "r²SCAN optical spectrum in VASP, 4 runs (100 to 102 atoms): 891 to 1,312 s each on 16 vCPUs (AMD EPYC)."]}